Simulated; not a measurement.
{"formula": "HoPdBi", "space_group": "F-43m", "property": "lattice thermal conductivity", "of": {"temperature_K": 300}, "method": {"name": "the phonons' Boltzmann equation with three-phonon, four-phonon and isotope scattering but none by electrons, and wave-like tunnelling between branches, on forces from r²SCAN", "program": "Our DFT code, phono3py 4.13 and FourPhonon 1.3, with our own scripts for the force constants", "known_error": "In our test of r²SCAN near 300 K on 44 crystals that are bonded in three dimensions, it lay typically 13% above single crystals' measured values and 50% above polycrystals', and one in ten was off by a factor of 2. None of those was a metal or a magnet, or held hydrogen."}, "notes": ["The crystal is taken as perfectly ordered, and any mixing of its elements on one kind of site, as in a solid solution, would usually lower the conductivity, and greatly if their masses differ widely.", "The conductivity is a mean over directions, for the perfect lattice as it is at 0 K, whether or not that survives to this temperature.", "The force constants were fitted to the forces in 78 randomly displaced supercells, without the long-range forces of Born charges, which need a gap.", "In r²SCAN the crystal has no gap, or one of under 0.1 eV. Heat that electrons carry, which is most of a good metal's, is left out, and so is their scattering of phonons. In our test, InAs, InSb and black phosphorus, whose calculated gaps are under 0.1 eV, came within 13% of their measured conductivities. Cu, TiC and θ-TaN came within 15% of the lattice's part in published calculations that have that scattering, but W was 4 times as high. Al was about 2 to 3.5 times as high as published even without it. TiN, HfN, TaC and NbC, which were checked for their high values, were 4 to 9 times as high as published lattice parts.", "The strongest bonds set the cubic forces' share, which says little of a loosely held atom.", "The carriers' medians are weighted by the heat that each mode carries, and that of the free path needn't be the product of the other two. These medians follow whichever modes still carry the heat, so more scattering can raise them.", "Branches are counted from the lowest at each wavevector.", "The phonons' mesh has 4,913 wavevectors, and a listed mode's share of the heat is that of all its equivalent wavevectors together. The modes nearest Γ also stand for the longer waves that the mesh misses, so their shares, and those of the lowest frequencies, depend on the mesh.", "The grains' walls are taken to scatter every phonon.", "The 4f levels of Ho, which scatter phonons and hold heat in a real crystal, are left out.", "The heat capacity and the diffusivity too are the vibrations' alone.", "The supercells' electrons are smeared by 0.2 eV, which weakens any anomaly that comes from the Fermi surface.", "Wavevectors q are in the reciprocal axes of the conventional cell.", "The vibrations are calculated without spin–orbit coupling, which can shift them with such heavy atoms.", "Our tests of these vibrations against measurement had no crystal with a partly filled 4f shell in the core.", "The remaining notes are on the crystal's structure and ground state.", "Ho is calculated as trivalent, with its 4f electrons held in the core, so their moment and levels are left out. Its PAW file is pslibrary's, regenerated with an added f projector that was set by agreement with VASP.", "The ground state's values with spin–orbit coupling are our DFT code's without it, plus the changes that VASP finds in r²SCAN, since our DFT code can't add it with our PAW files that hold 4f electrons in the core."], "caution": "The crystal's structure or ground state is in some doubt; see the notes after the results.", "values": {"conductivity_W_per_m_K": 7.2, "isotopically_pure_conductivity_W_per_m_K": 7.2, "conductivity_in_100_nm_grains_W_per_m_K": 4.5, "frequency_below_which_heat_is_carried_in_100_nm_grains_cm-1": {"50%": 67, "90%": 113}, "percent_of_heat_by_the_lowest_three_branches_in_100_nm_grains": 74, "lattice_thermal_diffusivity_mm2_per_s": 4.4, "isochoric_heat_capacity_MJ_per_m3_K": 1.65, "heat_carriers": {"median_free_path_nm": 36, "median_speed_km_per_s": 1.8, "median_lifetime_ps": 15, "percent_of_heat_capacity_that_carries_half_the_heat": 2.7}, "frequency_below_which_heat_is_carried_cm-1": {"50%": 53, "90%": 108}, "percent_of_heat_by_frequency_cm-1": {"0 to 20": 20, "20 to 40": 20, "40 to 60": 17, "60 to 80": 16, "80 to 100": 14, "100 to 120": 11, "over 120": 3}, "percent_of_heat_by_branch": {"1": 23, "2": 24, "3": 35, "4": 6, "5": 3, "6": 8, "7 to 9": 1}, "modes_that_carry_the_most_heat": [{"branch": 3, "at": "q = (1/17, 1/17, 1/17)", "equivalent_wavevectors": 8, "frequency_cm-1": 19, "speed_km_per_s": 3.7, "lifetime_ps": 130, "percent_of_heat": 4.0}, {"branch": 2, "at": "q = (2/17, 0, 0)", "equivalent_wavevectors": 6, "frequency_cm-1": 12, "speed_km_per_s": 2.0, "lifetime_ps": 530, "percent_of_heat": 3.4}, {"branch": 1, "at": "q = (2/17, 0, 0)", "equivalent_wavevectors": 6, "frequency_cm-1": 12, "speed_km_per_s": 2.0, "lifetime_ps": 530, "percent_of_heat": 3.4}, {"branch": 3, "at": "q = (2/17, 0, 0)", "equivalent_wavevectors": 6, "frequency_cm-1": 21, "speed_km_per_s": 3.6, "lifetime_ps": 160, "percent_of_heat": 3.2}, {"branch": 3, "at": "q = (3/17, 1/17, 1/17)", "equivalent_wavevectors": 24, "frequency_cm-1": 35, "speed_km_per_s": 3.5, "lifetime_ps": 40, "percent_of_heat": 2.4}, {"branch": 3, "at": "q = (2/17, 2/17, 0)", "equivalent_wavevectors": 12, "frequency_cm-1": 30, "speed_km_per_s": 3.5, "lifetime_ps": 66, "percent_of_heat": 2.2}, {"branch": 1, "at": "q = (1/17, 1/17, 1/17)", "equivalent_wavevectors": 8, "frequency_cm-1": 10, "speed_km_per_s": 1.9, "lifetime_ps": 200, "percent_of_heat": 1.7}, {"branch": 2, "at": "q = (1/17, 1/17, 1/17)", "equivalent_wavevectors": 8, "frequency_cm-1": 10, "speed_km_per_s": 1.9, "lifetime_ps": 200, "percent_of_heat": 1.7}], "heat_capacity_weighted_anharmonic_linewidth_percent_of_frequency": 0.8, "cubic_forces_at_classical_thermal_displacements_percent_of_harmonic": 17, "four_phonon_percent_of_heat_carrying_phonons_scattering": 8, "tunnelling_percent_of_conductivity": 0}, "structure": {"cell": {"a": 6.65}, "sites": [["Ho", "4a", 0, 0, 0], ["Pd", "4c", 0.25, 0.25, 0.25], ["Bi", "4b", 0.5, 0.5, 0.5]], "relaxed_in": "r²SCAN", "starting_structure": "a calculated one from the Materials Project"}, "ground_state": {"method": "r²SCAN", "program": "our DFT code", "energy_above_hull_meV_per_atom": 0, "magnetic_order_without_4f_moments": "none"}, "notes_on_the_results": {"notes": ["The conductivity would be 11% higher without four-phonon scattering, and 3% lower in the relaxation-time approximation.", "Our own correction for the longest sound waves, which phono3py's mesh samples poorly, gives 8% of the conductivity.", "By the fitted force constants, the lowest optical mode at Γ is 118 cm⁻¹, with 51% of its kinetic energy on Bi and 47% on Ho; and the lowest mode of the waves that double the cell, at L, is 62 cm⁻¹, moving the atoms mostly across the wavevector, with 38% of its kinetic energy on Bi, 34% on Pd and 28% on Ho. A mode can be low because its atoms are heavy, so these shares needn't show which atom is held most loosely.", "A separate calculation of its harmonic spectrum, by frozen waves, found no imaginary mode at its own wavevectors.", "The remaining notes are on the crystal's structure and ground state.", "The ground state's bands, in r²SCAN, touch or overlap only slightly, and that functional can close a real gap."]}, "run_times": {"this_property": ["Drawing of randomly displaced supercells: 1 s on 4 vCPUs (AMD EPYC).", "Our DFT code, r²SCAN single point, 76 runs: from 11 s (24 atoms, 3×3×3 k-mesh) to 68 s (30 atoms, 80 k-points) on 16 vCPUs (AMD EPYC), summing to 30 min.", "Our DFT code, r²SCAN single point, 6 runs (18 atoms, 36 k-points): 31 to 44 s each on 4 vCPUs (AMD EPYC), summing to 3.9 min.", "phono3py and FourPhonon, phonon Boltzmann transport with three-phonon scattering and randomly sampled four-phonon processes, after a fit of force constants to given forces (3 atoms, 4,913 three-phonon q-points): 84 s on 16 vCPUs (AMD EPYC).", "Together these used 8.6 vCPU-hours."]}}